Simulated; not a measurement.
{"formula": "LuInO3", "space_group": "P6_3cm", "property": "band gap", "method": {"name": "HSE06, without phonons or spin–orbit coupling, but for the values that name the coupling", "program": "dft", "known_error": "In our tests on 31 oxides and halides of Zn, Cd, Ga, In, Ge, Sn or Sb, HSE06's gap was nearly always narrower than the measured one, by 0.55 eV on average."}, "notes": ["HSE06's band edges were sought on its k-mesh, at points where the ground state's bands lie at or near their edges, and where its own levels pointed to a narrower gap. So a place that symmetry doesn't fix is usually taken from those bands, and is only rough.", "Coordinates of k are in the reciprocal axes of the conventional cell."], "caution": "The crystal's structure or ground state is in some doubt; see the notes after the results.", "values": {"band_gap_eV": 3.34, "gap_type": "indirect", "valence_top_at": "near k = (0.43, 0, 0)", "conduction_bottom_at": "Γ", "least_direct_gap_eV": 3.54, "least_direct_gap_at": "Γ", "band_gap_with_spin_orbit_eV": 3.26}, "structure": {"cell": {"a": 6.202, "c": 12.189}, "sites": [["Lu", "2a", 0, 0, 0], ["Lu", "4b", "1/3", "2/3", 0.0359], ["In", "6c", 0.3333, 0, 0.2699], ["O", "2a", 0, 0, 0.3065], ["O", "4b", "1/3", "2/3", 0.2372], ["O", "6c", 0.3027, 0, 0.0972], ["O", "6c", 0.367, 0, 0.4402]], "relaxed_in": "r²SCAN", "starting_structure": "a calculated one from the Alexandria database"}, "ground_state": {"method": "r²SCAN", "program": "dft", "energy_above_hull_meV_per_atom": 33, "band_gap_eV": 2.29, "magnetic_order": "none"}, "notes_on_the_results": {"notes": ["The gap with spin–orbit coupling is HSE06's, less the 0.08 eV that the coupling takes from the gap in r²SCAN on this structure.", "In r²SCAN the coupling makes the gap direct.", "The remaining notes are on the crystal's structure and ground state.", "Learned potentials relaxed some other structures of this formula and put them higher, and DFT didn't calculate them, so one may still be lower."]}, "run_times": {"this_property": ["HSE06 single point with band energies (30 atoms, 32 k-points, bands at 3 k-points): 81 s on 16 vCPUs (AMD EPYC).", "r²SCAN+SOC single point with band energies (30 atoms, 32 k-points, with a search for the band edges over many further k-points): 1.9 min on 16 vCPUs (AMD EPYC).", "Together these used 52 vCPU-minutes.", "Of these, the runs added for a study of the band edges with spin–orbit coupling (methods run: r²SCAN+SOC) used 30 vCPU-minutes.", "A calculation may also rest on runs that weren't added for it."]}}